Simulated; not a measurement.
{"formula": "RbAgHgBr5", "space_group": "C2/c", "property": "orbital make-up of the electronic states", "method": {"name": "r²SCAN+rVV10, with Löwdin's projections of the states", "program": "our DFT code", "known_error": "In our tests on 61 crystals, our DFT code and VASP agreed within 0.05 eV on a centre and 1 point on a share nine times in ten, but another choice of orbitals often changes a share by 10 to 60% of itself, and typically moves a centre by 0.1 eV, or by 0.3 for an early metal's d and 0.7 for a metal's p."}, "notes": ["Our DFT code projects the states on free atoms' orbitals, made orthogonal by Löwdin's method, and our own script averages over energy, so counts and shares are approximate.", "A shell's centre is the mean energy of the middle 80% of its filled states, over all its element's atoms, and its marks are the means around their 10% and 90% points. Its count includes its share of the bonds, so a formally empty shell has one too.", "Energies are from the Fermi level, and states are counted down to −12 eV, or −17 for Rb 4p, Hg 5d and Br 4p. A shell may have gaps between its marks, so its centre is a mean and needn't be a level. Weight in a distant band can pull a mark far out, and the centre too.", "Densities of states are of both spins, and are converged to about 5%, except beside narrow peaks and in dips. Those at the Fermi level are averaged over about 0.1 eV, so beside a steep edge they take in its tail.", "The empty d shell of Rb isn't projected on, though those of Ca, Sr and Ba are. So the other atoms' figures take in part of that weight, and can read up to about a fifth higher than they would beside one of those three.", "The rest of the states lies in shells that aren't named, such as most elements' outer s, or in no orbital, as between the atoms. Most metals' empty p shells aren't projected on, so their neighbours' counts and shares take in part of that weight.", "These states are calculated without spin–orbit coupling, which would split Br 4p, Hg 5d and Rb 4p.", "The remaining notes are on the crystal's structure and ground state.", "By the formula's charges, there are holes on its Ag, its Hg or its anions, which r²SCAN+rVV10 may spread too far. So the real crystal may have moments or a gap, as most other salts with such holes do in our calculations."], "values": {"filled_shells": {"Rb 4p": {"electrons_per_atom": 6.0, "centre_eV": -9.55, "lower_mark_eV": -9.6, "upper_mark_eV": -9.5}, "Ag 4d": {"electrons_per_atom": 9.6, "centre_eV": -3.42, "lower_mark_eV": -4.5, "upper_mark_eV": -1.5}, "Hg 5d": {"electrons_per_atom": 10.0, "centre_eV": -6.11, "lower_mark_eV": -6.4, "upper_mark_eV": -4.7}, "Br 4p": {"electrons_per_atom": 5.5, "centre_eV": -1.9, "lower_mark_eV": -4.4, "upper_mark_eV": -0.7}}, "states_at_the_fermi_level_per_eV_per_atom": 0.24, "mean_states_per_eV_per_atom_in_ranges_from_the_fermi_level": {"−1.5 to 0 eV": 1.17, "−0.3 to 0 eV": 0.29, "0 to 0.3 eV": 0.22, "0 to 1.5 eV": 0.084}, "shares_at_the_fermi_level_percent": {"Br 4p": 72, "Ag 4d": 22, "Hg 5d": 2, "the rest": 3}, "states_at_the_fermi_level_per_eV_per_atom_of_its_element": {"Ag 4d": 0.43, "Hg 5d": 0.041, "Br 4p": 0.28}}, "structure": {"cell": {"a": 8.465, "b": 13.464, "c": 9.83, "beta": 109.57}, "sites": [["Rb", "4e", 0, 0.3296, 0.25], ["Ag", "4a", 0, 0, 0], ["Hg", "4e", 0, 0.6645, 0.25], ["Br", "4e", 0, 0.0659, 0.25], ["Br", "8f", 0.0844, 0.2155, 0.5794], ["Br", "8f", 0.1822, 0.4629, 0.9519]], "relaxed_in": "r²SCAN+rVV10", "starting_structure": "a calculated one from the Alexandria database"}, "ground_state": {"method": "r²SCAN+rVV10", "program": "our DFT code", "energy_above_hull_meV_per_atom": 67, "magnetic_order": "none"}, "notes_on_the_results": {"notes": ["Within 1.5 eV of the Fermi level the density of states, per eV and atom and averaged over about 0.1 eV, is highest (2.31) at −1.35 eV. It stays above half of that from −1.63 to −0.98 eV, which reaches beyond those 1.5 eV. Within 1.5 eV of the Fermi level it is lowest (0.000) at +1.30 eV."]}, "run_times": {"this_property": ["Our DFT code, r²SCAN+rVV10 single point with density of states (16 atoms, 100 k-points, 700-point k-mesh for the density of states): 37 s on 16 vCPUs (AMD EPYC)."]}}